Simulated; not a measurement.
{"material": "amorphous SiO₂/largely crystalline HfO₂ with an oxide layer of 75% Nd and 25% Dy", "family": "dipole layers between amorphous silica and largely crystalline hafnia", "design": {"dopant": "Dy", "codopant": "Nd", "share": 75}, "added_cations_1e14_per_cm2": {"Dy": 1.81, "Nd": 5.44}, "method": "Learned potentials made this structure. NEP89 quenched the two films, and PET-MAD relaxed them, and then, with every mass set to 25 u, melted the middle of the stack at 5000 K, held it at 3200 K for 4.5 ps, cooled it to 1400 K in 9 ps and then to 100 K, and relaxed it. r²SCAN in our DFT code at 500 eV (PAW, Γ point, dipole correction) then relaxed it for up to 12 steps, towards 0.12 eV/Å. Atoms tagged 0 stayed where the potentials put them, and those tagged 2 moved as one body. The undoped stacks' and crystalline oxides' values were calculated beforehand in our DFT code, with the same PAW files. A threshold shift is the vacuum step of a blank, which is the same stack with a layer of HfO₂, less this stack's. The learned potential is poor for open 4f shells, so it melted Y in place of Dy, and only the DFT relaxation tells the two apart. There Dy is trivalent, with its 4f electrons held in the core, so their levels are left out of the gap. The learned potential is poor for open 4f shells, so it melted La in place of Nd, and only the DFT relaxation tells the two apart. There Nd is trivalent, with its 4f electrons held in the core, so their levels are left out of the gap.", "check_against_measurements": "This method missed its check: for six elements, differences between mean shifts were 0.32 V off, where 0.25 was allowed and predicting no change gives 0.44. That supports a large change's direction, and not its size. The other quantities are unchecked. Measured with Dy alone, in other stacks: about −0.25 V from a 1 nm cap, of which an unknown share reached the interface (Van Elshocht et al., Journal of Vacuum Science and Technology B 27, 209, 2009). No measured shift was compared for Nd.", "limits": "There is no silicon channel, gate metal or fixed charge, and the layer was put at the interface by hand. The potentials have no explicit long-range electrostatics. PET-MAD's energies favour large dipoles more than r²SCAN's do, so it probably exaggerates differences between layers. The slab's free faces can set its gap. The melt's height is fixed by an assumed volume for each oxide, which the added thickness mostly repeats.", "note": "This is one small glass. Its step scatters from glass to glass by 0.6 to 1.2 V, depending on the layer, so only the mean of many is a prediction. A state's shares are as our DFT code divides it among the atoms, and another division would give other shares.", "caution": "Some of these results are doubtful; see the notes after them.", "zero_of_the_shifts": "The blank only adds HfO₂ to HfO₂, which should shift nothing, yet its vacuum step lies 0.26 ± 0.05 V from that of the stack with no layer, for an unknown cause. So the zero of these shifts is unsure by about that much, and those from the blank were mostly more negative than the measured ones.", "threshold_shift_of_all_cells_V": {"mean": -0.584, "standard_error": 0.072, "cells": 128, "mean_from_the_stack_with_no_layer": -0.319}, "r2SCAN": {"vacuum_step_hafnia_less_silica_eV": -1.658, "slab_gap_eV": 3.687, "highest_filled_state_shares": {"O": 0.95, "Si": 0.01, "Hf": 0.02, "Nd": 0.02, "Dy": 0.0}, "lowest_empty_state_shares": {"O": 0.39, "Si": 0.0, "Hf": 0.61, "Nd": 0.0, "Dy": 0.0}, "threshold_shift_V": -0.171, "largest_force_left_eV_per_angstrom": 0.043, "dopants": {"Dy": {"effective_coordination_number": 5.78, "oxygen_bond_angstrom": 2.273, "share_of_its_oxygens_on_Si": 0.45, "share_of_its_oxygens_on_Hf": 0.55}, "Nd": {"effective_coordination_number": 5.17, "oxygen_bond_angstrom": 2.392, "share_of_its_oxygens_on_Si": 0.52, "share_of_its_oxygens_on_Hf": 0.48}}, "Si_O_Si_bridges": 42, "oxygens_on_one_Si": 12, "O_O_bonds": 0}, "structure_from_the_learned_potentials": {"cell_angstrom": [10.5, 10.5, 29.0], "elements": "O O Si O O Si O O O O Si Si O Si O O Si Si Si O Si O O O Si Si O O O O Si Si O O O O Si O O O O O Si O Si Si O Si O O O O Si O O O O O O O O Si O Si Si Si O O Si O O O O O Hf O O O O O O Hf Hf Hf Hf O Hf Hf O O O O O O O Hf O Hf O O O O O O Hf O Hf Hf O O Hf O Hf O O O O O Hf Hf Hf O O Hf O O O Hf O O O Hf Hf O O Hf O O O O Hf Hf O O O Nd O O Nd O O O O Nd Nd O O Nd Dy O O Nd Dy O", "tags": "10011100110111100111001010010100011010000001010000110001011001111111010121122121211112211111222221211221122211222122111111112222111221221211222211111111111111111111", "positions_angstrom": [[0.039, 7.221, 12.487], [4.109, 6.675, 7.233], [1.584, 4.051, 7.756], [10.039, 9.008, 10.478], [6.936, 5.004, 11.144], [3.028, 3.462, 10.386], [2.352, 7.379, 5.48], [8.678, 5.124, 7.373], [1.22, 2.463, 14.042], [8.763, 3.364, 9.44], [1.629, 8.667, 6.2], [7.434, 4.191, 12.49], [4.936, 6.619, 11.02], [2.078, 9.053, 9.261], [8.387, 9.724, 12.31], [1.655, 8.47, 7.826], [7.398, 9.168, 8.289], [4.893, 7.292, 12.522], [8.844, 10.024, 10.796], [6.144, 3.323, 12.99], [3.836, 0.393, 6.058], [2.869, 3.189, 7.288], [3.519, 8.147, 12.784], [0.127, 3.354, 7.592], [2.634, 9.428, 13.277], [7.943, 5.652, 6.009], [7.91, 9.407, 5.189], [1.732, 7.915, 10.349], [6.96, 10.434, 7.369], [3.624, 9.602, 9.658], [5.672, 6.67, 7.652], [6.789, 10.482, 5.748], [5.194, 10.15, 5.508], [1.615, 0.165, 9.065], [6.083, 8.41, 12.564], [5.534, 3.272, 6.414], [0.606, 8.29, 11.475], [0.074, 8.82, 5.712], [6.182, 8.06, 8.348], [6.534, 6.389, 6.321], [7.602, 4.289, 5.137], [2.514, 9.981, 5.806], [3.943, 3.288, 6.058], [3.445, 1.874, 10.042], [9.007, 8.393, 5.915], [7.179, 9.325, 13.324], [3.984, 0.674, 7.663], [2.973, 6.073, 6.227], [8.116, 2.613, 7.04], [3.692, 1.853, 5.304], [2.571, 3.443, 11.923], [1.93, 4.099, 9.384], [9.042, 3.619, 7.887], [3.614, 4.779, 5.404], [7.008, 1.477, 5.104], [4.95, 6.263, 13.768], [8.846, 6.849, 5.362], [1.28, 9.503, 12.374], [8.663, 3.218, 12.024], [8.65, 8.45, 7.513], [5.913, 5.393, 8.621], [3.203, 0.598, 9.071], [6.825, 1.857, 10.687], [8.344, 2.353, 10.642], [2.288, 3.606, 13.552], [5.6, 5.319, 10.271], [7.853, 4.926, 13.862], [4.498, 4.134, 10.357], [7.038, 2.917, 5.874], [7.648, 9.644, 9.782], [1.665, 5.462, 6.978], [6.56, 0.25, 13.79], [0.432, 6.022, 23.89], [10.001, 9.704, 16.199], [2.686, 4.205, 19.774], [8.073, 7.764, 21.881], [5.352, 0.768, 22.076], [1.422, 2.665, 19.656], [8.117, 2.512, 23.836], [3.613, 9.506, 19.933], [0.427, 2.523, 23.895], [5.382, 9.666, 18.164], [2.646, 7.556, 19.686], [10.476, 6.344, 17.971], [5.328, 5.842, 18.575], [0.425, 9.525, 23.896], [6.825, 4.263, 23.463], [7.743, 7.797, 19.836], [9.236, 9.537, 20.167], [1.658, 5.01, 14.013], [0.968, 8.164, 18.805], [4.517, 9.156, 16.476], [8.073, 4.261, 21.878], [8.117, 9.509, 23.842], [5.352, 4.268, 22.073], [1.575, 7.774, 23.467], [0.102, 0.77, 22.079], [2.712, 0.914, 19.637], [2.823, 7.78, 21.88], [4.019, 2.49, 20.191], [9.068, 0.849, 18.199], [8.073, 0.76, 21.883], [5.352, 7.771, 22.075], [8.916, 2.526, 20.204], [5.193, 2.616, 18.039], [0.1, 7.773, 22.08], [4.237, 2.519, 22.362], [6.823, 7.764, 23.466], [6.645, 9.507, 20.051], [7.092, 9.685, 17.12], [1.573, 0.773, 23.47], [8.122, 6.008, 23.836], [9.488, 2.518, 22.365], [6.216, 7.704, 18.384], [5.676, 2.516, 23.89], [2.868, 9.525, 23.841], [6.586, 3.989, 18.632], [1.428, 2.778, 16.814], [8.217, 4.443, 19.768], [10.18, 9.598, 18.143], [10.463, 2.454, 18.024], [5.808, 2.529, 16.191], [3.93, 4.262, 18.166], [7.898, 0.639, 19.84], [2.824, 4.271, 21.877], [2.873, 6.023, 23.831], [2.87, 2.526, 23.839], [9.49, 6.017, 22.364], [8.94, 7.79, 18.151], [9.223, 6.235, 16.142], [3.99, 5.939, 20.287], [9.486, 9.52, 22.368], [6.822, 0.763, 23.468], [6.305, 1.121, 18.742], [5.68, 6.017, 23.887], [4.24, 6.02, 22.359], [9.305, 6.138, 20.224], [0.102, 4.268, 22.079], [1.516, 5.753, 19.34], [1.15, 0.452, 18.438], [1.578, 4.271, 23.465], [4.236, 9.52, 22.366], [5.675, 9.516, 23.894], [2.823, 0.777, 21.884], [9.324, 1.051, 10.606], [7.866, 0.834, 15.855], [5.724, 5.9, 16.522], [9.73, 4.388, 18.309], [3.439, 7.29, 15.779], [7.892, 8.559, 14.56], [3.69, 3.2, 14.324], [3.41, 0.32, 13.346], [9.303, 2.566, 16.25], [5.169, 1.451, 12.2], [10.084, 4.206, 14.88], [6.794, 5.99, 20.039], [3.717, 7.168, 18.12], [2.552, 1.235, 15.582], [5.59, 4.357, 14.844], [3.844, 0.981, 17.951], [1.22, 6.715, 16.469], [10.398, 7.911, 14.691], [7.377, 7.49, 16.413], [2.1, 9.09, 14.79]]}, "structure_after_r2SCAN": {"cell_angstrom": [10.5, 10.5, 29.0], "elements": "O O Si O O Si O O O O Si Si O Si O O Si Si Si O Si O O O Si Si O O O O Si Si O O O O Si O O O O O Si O Si Si O Si O O O O Si O O O O O O O O Si O Si Si Si O O Si O O O O O Hf O O O O O O Hf Hf Hf Hf O Hf Hf O O O O O O O Hf O Hf O O O O O O Hf O Hf Hf O O Hf O Hf O O O O O Hf Hf Hf O O Hf O O O Hf O O O Hf Hf O O Hf O O O O Hf Hf O O O Nd O O Nd O O O O Nd Nd O O Nd Dy O O Nd Dy O", "tags": "10011100110111100111001010010100011010000001010000110001011001111111010121122121211112211111222221211221122211222122111111112222111221221211222211111111111111111111", "positions_angstrom": [[0.024, 7.308, 12.427], [4.109, 6.675, 7.233], [1.584, 4.051, 7.756], [10.06, 9.022, 10.336], [6.873, 5.049, 11.115], [3.01, 3.463, 10.375], [2.352, 7.379, 5.48], [8.678, 5.124, 7.373], [1.039, 2.513, 13.873], [8.75, 3.387, 9.441], [1.629, 8.667, 6.2], [7.301, 4.178, 12.427], [4.823, 6.63, 10.928], [2.095, 9.048, 9.251], [8.458, 9.694, 12.234], [1.655, 8.47, 7.826], [7.398, 9.168, 8.289], [4.826, 7.355, 12.4], [8.889, 10.04, 10.722], [5.97, 3.339, 12.862], [3.836, 0.393, 6.058], [2.869, 3.189, 7.288], [3.508, 8.283, 12.692], [0.127, 3.354, 7.592], [2.569, 9.54, 13.146], [7.943, 5.652, 6.009], [7.91, 9.407, 5.189], [1.749, 7.882, 10.308], [6.96, 10.434, 7.369], [3.635, 9.606, 9.652], [5.672, 6.67, 7.652], [6.789, 10.482, 5.748], [5.194, 10.15, 5.508], [1.619, 0.158, 9.053], [6.084, 8.399, 12.364], [5.534, 3.272, 6.414], [0.602, 8.327, 11.38], [0.074, 8.82, 5.712], [6.182, 8.06, 8.348], [6.534, 6.389, 6.321], [7.602, 4.289, 5.137], [2.514, 9.981, 5.806], [3.943, 3.288, 6.058], [3.435, 1.864, 10.051], [9.007, 8.393, 5.915], [7.157, 9.331, 13.134], [3.984, 0.674, 7.663], [2.973, 6.073, 6.227], [8.116, 2.613, 7.04], [3.692, 1.853, 5.304], [2.579, 3.477, 11.909], [1.911, 4.097, 9.379], [9.042, 3.619, 7.887], [3.614, 4.779, 5.404], [7.008, 1.477, 5.104], [4.824, 6.339, 13.656], [8.846, 6.849, 5.362], [1.283, 9.615, 12.162], [8.556, 3.212, 12.016], [8.65, 8.45, 7.513], [5.913, 5.393, 8.621], [3.197, 0.594, 9.064], [6.807, 1.828, 10.617], [8.313, 2.346, 10.609], [2.15, 3.651, 13.502], [5.54, 5.331, 10.235], [7.68, 4.898, 13.814], [4.48, 4.114, 10.3], [7.038, 2.917, 5.874], [7.648, 9.668, 9.768], [1.665, 5.462, 6.978], [6.518, 0.263, 13.557], [0.216, 6.11, 23.615], [9.837, 9.861, 15.942], [2.488, 4.278, 19.488], [7.856, 7.851, 21.606], [5.136, 0.856, 21.801], [1.226, 2.744, 19.41], [7.901, 2.599, 23.56], [3.416, 9.607, 19.654], [0.211, 2.61, 23.62], [5.198, 9.692, 17.898], [2.456, 7.653, 19.408], [10.319, 6.442, 17.717], [5.14, 5.909, 18.343], [0.209, 9.613, 23.621], [6.609, 4.35, 23.188], [7.568, 7.873, 19.565], [9.036, 9.626, 19.897], [1.507, 5.063, 13.907], [0.762, 8.278, 18.599], [4.381, 9.223, 16.191], [7.857, 4.348, 21.602], [7.901, 9.596, 23.566], [5.136, 4.356, 21.798], [1.358, 7.861, 23.192], [-0.114, 0.858, 21.804], [2.51, 1.017, 19.342], [2.606, 7.867, 21.605], [3.821, 2.574, 19.918], [8.834, 0.927, 17.935], [7.856, 0.848, 21.608], [5.136, 7.859, 21.8], [8.709, 2.601, 19.937], [5.018, 2.675, 17.777], [-0.116, 7.86, 21.805], [4.021, 2.606, 22.087], [6.607, 7.851, 23.19], [6.457, 9.558, 19.813], [6.935, 9.737, 16.919], [1.356, 0.86, 23.195], [7.906, 6.095, 23.561], [9.272, 2.605, 22.089], [6.041, 7.761, 18.134], [5.46, 2.604, 23.615], [2.652, 9.612, 23.565], [6.385, 4.042, 18.419], [1.201, 2.933, 16.594], [8.031, 4.52, 19.501], [9.979, 9.704, 17.884], [10.234, 2.552, 17.755], [5.79, 2.54, 15.989], [3.75, 4.331, 17.89], [7.67, 0.71, 19.571], [2.607, 4.359, 21.602], [2.657, 6.111, 23.556], [2.654, 2.614, 23.563], [9.274, 6.105, 22.088], [8.767, 7.864, 17.866], [9.14, 6.287, 15.884], [3.791, 6.019, 20.018], [9.27, 9.608, 22.092], [6.605, 0.851, 23.192], [6.03, 1.155, 18.541], [5.463, 6.104, 23.612], [4.024, 6.107, 22.083], [9.116, 6.232, 19.96], [-0.114, 4.355, 21.804], [1.346, 5.842, 19.052], [0.948, 0.557, 18.138], [1.361, 4.358, 23.19], [4.019, 9.608, 22.09], [5.459, 9.604, 23.618], [2.607, 0.865, 21.608], [9.339, 1.08, 10.579], [7.695, 0.888, 15.632], [5.558, 5.959, 16.314], [9.534, 4.487, 18.058], [3.292, 7.363, 15.541], [7.804, 8.579, 14.402], [3.494, 3.246, 14.373], [3.334, 0.438, 13.271], [9.104, 2.623, 15.994], [5.112, 1.457, 12.08], [9.903, 4.25, 14.662], [6.617, 6.066, 19.782], [3.556, 7.281, 17.86], [2.299, 1.274, 15.422], [5.417, 4.38, 14.72], [3.586, 1.124, 17.624], [1.097, 6.924, 16.269], [10.272, 8.008, 14.578], [7.221, 7.514, 16.186], [1.957, 9.172, 14.62]]}, "notes_on_the_results": {"known_limit": "Where our DFT code holds a lanthanide's 4f shell in the core, it uses pslibrary's PAW files with an added f projector. That projector was set by agreement with VASP, so a repeat in VASP isn't wholly independent. "}, "run_times": ["melt and quench of 2 cells with the learned potential PET-MAD, 64 runs (164 atoms): 2,217 to 6,336 s each on 4 vCPUs (AMD EPYC, Intel Xeon).", "r²SCAN relaxation in our DFT code, 128 runs (164 atoms): 153 to 1,060 s each on 16 vCPUs (AMD EPYC, Intel Xeon).", "HSE06 single point in our DFT code, 4 runs (164 atoms): 430 to 1,171 s each on 16 vCPUs (AMD EPYC, Intel Xeon)."]}